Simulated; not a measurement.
{"formula": "HgCd2Te3", "space_group": "Cmc2_1", "property": "point defect", "of": {"defect": "N on Te's site", "site": ["Te", "8b", 0.1669, 0.3338, 0.8723]}, "method": {"name": "HSE06 supercell at one k-point, with the atoms held where r²SCAN+rVV10 left them after a search in PBEsol, and corrected for its size", "program": "VASP 6.6.1, with our DFT code for the band gap and the permittivities, and pydefect 0.10.1 for the correction"}, "notes": ["Charges from +1 to −1 were calculated, in a supercell of 48 atoms whose images lie 11.0 Å apart. There, at one mean-value k-point, away from Γ, VASP relaxed eleven defect structures with PBEsol, and then, with r²SCAN+rVV10, the best at each charge that the defect held. A relaxation stops, often at its first step in the second functional, once it is predicted to gain under 4 meV more in the first or 8 meV in the second, and that gain is counted. One that runs out of steps may have up to 50 meV left. The size correction (after Kumagai and Oba) uses a static permittivity of 12.5 to 13.5 by axis. Of two sites it is on the one that is lowest at a charge of −1, by 0.14 eV in PBEsol. Its other charges were started only there, and on another site its levels may differ.", "Only the nearest neighbours are listed, so longer bonds may be left out.", "A shallow level's depth isn't the hybrid's own, since the model takes its mass and permittivity from the study in r²SCAN.", "The remaining notes are on the crystal's structure and ground state.", "The ground state's two gaps alone don't show whether spin–orbit coupling has inverted the bands.", "Without spin–orbit coupling, a narrow gap in r²SCAN+rVV10 of a compound of Sb, Te, Hg or Tl can be too wide as well as too narrow.", "With spin–orbit coupling a gap in r²SCAN+rVV10 is usually too narrow, unless the bands are inverted, so it needn't be nearer the real one than the gap without."], "caution": "Some of these results are doubtful; see the notes after them.", "structure": {"cell": {"a": 13.802, "b": 7.971, "c": 7.563}, "sites": [["Hg", "4a", 0, 0.1668, 0], ["Cd", "8b", 0.1669, 0.3333, 0.4988], ["Te", "4a", 0, 0.167, 0.374], ["Te", "8b", 0.1669, 0.3338, 0.8723]], "relaxed_in": "r²SCAN+rVV10", "starting_structure": "a calculated one from the Open Quantum Materials Database"}, "values": {"host_band_gap_eV": 1.06, "stable_charges": [0, -1], "transition_levels": [{"charges": "0/-1", "above_valence_band_eV": 0.04, "below_conduction_band_eV": 1.02, "kind": "shallow acceptor"}]}, "ground_state": {"method": "r²SCAN+rVV10", "program": "our DFT code", "energy_above_hull_meV_per_atom": 8, "magnetic_order": "none"}, "notes_on_the_results": {"notes": ["VASP then ran HSE06 on two of the defect's structures and on the perfect cell, with the atoms held. Those are the states that were stable in r²SCAN or might become so, and the hybrid hasn't tested any other charge. The valence-band top is the perfect cell's highest level, moved by r²SCAN's step from its k-point to the true top, and the gap of 1.1 eV is HSE06's by our DFT code. These values leave out spin–orbit coupling, which narrows the ground state's gap by 0.25 eV.", "As the Fermi level rises through the gap, the defect's charge goes from 0 to −1. (0/−1) is shallow: no deeper state of its hole was found, and a hydrogen-like model with a calculated band mass of 0.46 free-electron masses binds it by roughly 0.038 eV. No positive state was found to be stable in the gap.", "Counting from the valence-band top, the study from r²SCAN+rVV10's energies, in the same gap, has (0/−1) shallow, about 0.038 eV from the valence-band top by a hydrogen-like model.", "At a charge of −1, it has 1 Hg at 2.20 Å and 3 Cd at 2.20 Å, where Te had 3 Cd at 2.82 Å and 1 Hg at 2.83 Å.", "In HSE06 some of the charge is in a band at a charge of 0, so that state is left out.", "These further numbers aren't settled. A state at a charge of 0 isn't counted, since some of the charge is in a band. If it is counted, then by HSE06's own states, at 0 and −1, (0/−1) lies 0.01 eV above the valence-band top. The energy of so spread a hole depends on the cell. At its one k-point, the perfect crystal's highest filled level lies 0.17 eV below the valence-band top, and the hole gains up to 0.08 eV by exchange with itself.", "Another form of this crystal is 4 meV per atom lower, so this one may be unstable to a distortion that this supercell can't hold."], "on_the_method": {"known_error": "Only two deep acceptors' levels were checked, which were 0.06 and 0.13 eV deeper than measured."}}, "run_times": {"this_property": ["Our DFT code, r²SCAN single point, 2 runs (12 atoms): 16 s (3×3×3 k-mesh) and 32 s (90 k-points) on 4 vCPUs (AMD EPYC).", "Our DFT code, r²SCAN single point with band energies (12 atoms, 60 k-points, bands at 70 k-points): 29 s on 16 vCPUs (AMD EPYC).", "Our DFT code, r²SCAN single point with band energies (12 atoms, 60 k-points, bands at 4 k-points): 26 s on 4 vCPUs (AMD EPYC).", "Our DFT code, HSE06 single point (12 atoms, 36 k-points): 2.9 min on 16 vCPUs (AMD EPYC).", "Our DFT code, r²SCAN single point with band energies (12 atoms, 60 k-points, bands at 4 k-points): 28 s on 4 vCPUs (AMD EPYC).", "Our DFT code, r²SCAN DFPT Γ-point phonons, permittivity and Born charges with their ground state (12 atoms, 90 k-points, further k-points of its own for the field's response): 3.2 min on 16 vCPUs (AMD EPYC).", "pydefect, finite-size charge corrections, 11 runs: 2 to 3 s each on 4 vCPUs, summing to 24 s.", "Its runs, timed or not, include those on the perfect crystal, and the semilocal search for the defect's structures."]}}